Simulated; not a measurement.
{"formula": "CsAgCl2", "space_group": "Cmcm", "property": "point defect", "of": {"defect": "V on Ag's site"}, "method": {"name": "HSE06 supercell at one k-point, with the atoms held where r²SCAN+rVV10 left them after a search in PBEsol, and corrected for its size", "program": "VASP 6.6.1, with our DFT code for the band gap and the permittivities, and pydefect 0.10.1 for the correction", "known_error": "Twelve levels of V to Ni in five semiconductors, none an oxide or halide, lay 0.2 eV too near the valence band on average and up to 0.75."}, "notes": ["Charges from +4 to −2 were calculated, in a supercell of 48 atoms whose images lie 11.2 Å apart. There, at one mean-value k-point, away from Γ, VASP relaxed 44 defect structures with PBEsol, and then, with r²SCAN+rVV10, the best at each charge that the defect held. A relaxation stops, often at its first step in the second functional, once it is predicted to gain under 4 meV more in the first or 8 meV in the second, and that gain is counted. One that runs out of steps may have up to 50 meV left. The size correction (after Kumagai and Oba) uses a static permittivity of 6.0 to 9.3 by axis.", "Only the nearest neighbours are listed, so longer bonds may be left out.", "The remaining notes are on the crystal's structure and ground state.", "r²SCAN+rVV10 puts Cu's and Ag's filled d levels too high, so such a compound's gap is typically 1 to 2 eV too narrow, and can close."], "caution": "Some of these results are doubtful; see the notes after them.", "values": {"host_band_gap_eV": 3.79, "stable_charges": null, "transition_levels": [{"charges": "+2/+1", "above_valence_band_eV": 0.77, "below_conduction_band_eV": 3.02}, {"charges": "+1/0", "above_valence_band_eV": 3.26, "below_conduction_band_eV": 0.54}, {"charges": "0/-2", "above_valence_band_eV": null, "below_conduction_band_eV": null}]}, "structure": {"cell": {"a": 4.348, "b": 19.109, "c": 5.576}, "sites": [["Cs", "4c", 0, 0.0838, 0.25], ["Ag", "4c", 0, 0.3007, 0.25], ["Cl", "4c", 0, 0.4325, 0.25], ["Cl", "4c", 0, 0.724, 0.25]], "relaxed_in": "r²SCAN+rVV10", "starting_structure": "a measured one from the Crystallography Open Database"}, "ground_state": {"method": "r²SCAN+rVV10", "program": "our DFT code", "energy_above_hull_meV_per_atom": 0, "magnetic_order": "none"}, "notes_on_the_results": {"notes": ["VASP then ran HSE06 on six of the defect's structures and on the perfect cell, with the atoms held. Those are the states that were stable in r²SCAN or might become so, with any other spin that lay lowest in PBEsol but that neither of the two could hold, and the hybrid hasn't tested any other charge. The valence-band top is the perfect cell's highest level, moved by r²SCAN's step from its k-point to the true top, and the gap of 3.8 eV is HSE06's by our DFT code.", "The study in r²SCAN has these doubts. At a charge of −2 the last two electrons are bound hardly more deeply, if at all, than a pair that the perfect crystal holds by itself. So they may well be the host's, and that charge isn't counted. Whether a charge more negative than 0 is stable isn't known, since that turns on an energy that this method can't give. The hybrid ran only on its structures, so a level beside a charge of −2 isn't settled here either.", "As the Fermi level rises through the gap, the defect's charge seems to go from +2 to +1, then 0, then −2. (+2/+1) lies 0.77 eV above the valence-band top and 3.02 eV below the conduction-band bottom. (+1/0) lies 3.26 eV above the valence-band top and 0.54 eV below the conduction-band bottom. (0/−2) isn't settled, and came out 3.68 eV above the valence-band top and 0.11 eV below the conduction-band bottom. It takes more than one electron at once (negative U), and there the charge −1 lies 0.18 eV higher.", "At a charge of +2, with two unpaired electrons and 95% of the atoms' spin on one V, it has 5 Cl at 2.25 to 2.46 Å, where Ag had 5 Cl at 2.52 to 2.83 Å, and lies 0.3 Å off the site. At a charge of +1, with three unpaired electrons and 98% of the atoms' spin on one V, it has 5 Cl at 2.43 to 2.52 Å, where Ag had 5 Cl at 2.52 to 2.83 Å, and lies 0.3 Å off the site. At a charge of 0, with four unpaired electrons and 90% of the atoms' spin on one V, it has 5 Cl at 2.48 to 2.63 Å and 1 Ag at 2.82 Å, where Ag had 5 Cl at 2.52 to 2.83 Å, and lies 0.4 Å off the site, and one Ag atom has moved 1.2 Å towards the defect's site. At a charge of −2, with four unpaired electrons and 90% of the atoms' spin on one V, it has 5 Cl at 2.34 to 2.69 Å and 1 Ag at 2.78 Å, where Ag had 5 Cl at 2.52 to 2.83 Å, and lies 0.6 Å off the site, and one Cl atom has moved 1.7 Å off its site.", "In HSE06 some of the charge is in a band at a charge of +4, so that state is left out.", "At a charge of −1 and −2 at least one starting structure didn't settle, or rearranged the whole cell, and is left out. Where V has a partly filled d or f shell, its levels are less sure, since its structures and spins come from semilocal functionals, and a hybrid too can misplace such a shell. That near the conduction-band bottom, and at so high a charge, (0/−2) may not lie in the gap at all, given the error of the correction for the cell's size.", "HSE06 often makes so wide a gap too narrow, by a few tenths of an eV or, in the widest, by over 2 eV, so levels may lie further from one edge or both than is given, and one just inside the true gap may be missed."]}, "run_times": {"this_property": ["Our DFT code, r²SCAN single point, 2 runs (8 atoms): 7 s (40 k-points) and 11 s (160 k-points) on 4 vCPUs (AMD EPYC).", "Our DFT code, r²SCAN single point with band energies, 4 runs (8 atoms, 40 k-points): from 6 s (bands at 10 k-points) to 14 s (bands at 76 k-points) on 4 vCPUs (AMD EPYC), summing to 37 s.", "Our DFT code, HSE06 single point with band energies (8 atoms, 48 k-points, bands at 1 k-point): 39 s on 16 vCPUs (Intel Xeon).", "Our DFT code, r²SCAN single point with band energies (8 atoms, 100 k-points, bands at 4 k-points): 12 s on 4 vCPUs (Intel Xeon).", "Our DFT code, r²SCAN DFPT Γ-point phonons, permittivity and Born charges with their ground state (8 atoms, 40 k-points, further k-points of its own for the field's response): 38 s on 16 vCPUs (Intel Xeon).", "pydefect, finite-size charge corrections, 49 runs: 2 to 3 s each on 4 vCPUs, summing to 1.8 min.", "Its runs, timed or not, include those on the perfect crystal, and the semilocal search for the defect's structures."]}}